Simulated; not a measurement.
{"material": "amorphous SiO₂/largely crystalline HfO₂ with an oxide layer of 75% Y and 25% Sc", "family": "dipole layers between amorphous silica and largely crystalline hafnia", "design": {"dopant": "Y", "codopant": "Sc", "share": 25}, "added_cations_1e14_per_cm2": {"Sc": 1.81, "Y": 5.44}, "method": "Learned potentials made this structure. NEP89 quenched the two films, and PET-MAD relaxed them, and then, with every mass set to 25 u, melted the middle of the stack at 5000 K, held it at 3200 K for 4.5 ps, cooled it to 1400 K in 9 ps and then to 100 K, and relaxed it. r²SCAN at 500 eV (PAW, Γ point, dipole correction) then relaxed it for up to 12 steps, towards 0.12 eV/Å. Atoms tagged 0 stayed where the potentials put them, and those tagged 2 moved as one body. The undoped stacks' and crystalline oxides' values were calculated beforehand in the DFT code, with the same PAW files. A threshold shift is the vacuum step of a blank, which is the same stack with a layer of HfO₂, less this stack's.", "check_against_measurements": "This method missed its check: for six elements, differences between mean shifts were 0.32 V off, where 0.25 was allowed and predicting no change gives 0.44. That supports a large change's direction, and not its size. The other quantities are unchecked. Measured with Sc alone, in other stacks: −0.05 V for a whole film of its oxide, with fixed charge taken out (Adachi et al., ECS Transactions 11(4), 157, 2007). Measured with Y alone, in other stacks: −0.14 V for 0.1 nm of its oxide, and −0.22 V for 0.7 nm (Zheng et al., IEEE Transactions on Electron Devices, 2022).", "limits": "There is no silicon channel, gate metal or fixed charge, and the layer was put at the interface by hand. The potentials have no explicit long-range electrostatics. PET-MAD's energies favour large dipoles more than r²SCAN's do, so it probably exaggerates differences between layers. The slab's free faces can set its gap. The melt's height is fixed by an assumed volume for each oxide, which the added thickness mostly repeats.", "note": "This is one small glass. Its step scatters from glass to glass by 0.6 to 1.2 V, depending on the layer, so only the mean of many is a prediction. A state's shares are as the DFT code divides it among the atoms, and another division would give other shares.", "zero_of_the_shifts": "The blank only adds HfO₂ to HfO₂, which should shift nothing, yet its vacuum step lies 0.26 ± 0.05 V from that of the stack with no layer, for an unknown cause. So the zero of these shifts is unsure by about that much, and those from the blank were mostly more negative than the measured ones.", "threshold_shift_of_all_cells_V": {"mean": -0.371, "standard_error": 0.071, "cells": 128, "mean_from_the_stack_with_no_layer": -0.106}, "r2SCAN": {"vacuum_step_hafnia_less_silica_eV": -1.99, "slab_gap_eV": 3.876, "highest_filled_state_shares": {"O": 0.94, "Si": 0.0, "Hf": 0.01, "Sc": 0.01, "Y": 0.04}, "lowest_empty_state_shares": {"O": 0.42, "Si": 0.0, "Hf": 0.55, "Sc": 0.02, "Y": 0.01}, "threshold_shift_V": 0.166, "largest_force_left_eV_per_angstrom": 0.082, "dopants": {"Sc": {"effective_coordination_number": 5.44, "oxygen_bond_angstrom": 2.106, "share_of_its_oxygens_on_Si": 0.0, "share_of_its_oxygens_on_Hf": 1.0}, "Y": {"effective_coordination_number": 4.47, "oxygen_bond_angstrom": 2.22, "share_of_its_oxygens_on_Si": 0.45, "share_of_its_oxygens_on_Hf": 0.55}}, "Si_O_Si_bridges": 44, "oxygens_on_one_Si": 8, "O_O_bonds": 0}, "structure_from_the_learned_potentials": {"cell_angstrom": [10.5, 10.5, 29.0], "elements": "O Si O O O O O O Si Si O O O Si O O O Si O O Si O O O Si Si O Si Si Si Si O O O O O O Si Si O Si O Si O O O O O Si Si O O O Si O O O Si O O Si O Si O O Si Si O O O O O Hf O O O Hf O O O O O O O O O Hf O Hf O O O O O O O Hf O O O O O Hf O Hf O O O Hf O Hf Hf Hf O O O Hf O Hf Hf O O O Hf Hf O Hf O Hf O O Hf O O O Hf O Hf Hf Hf O Hf O O O O O O O O Sc O Y Y Sc Y Y O Y O O Y O O", "tags": "11000011000111110101000110110001100010001001010111000100100101010110100021211122221122221212212211122111121222221212111121122122212211111212211111111111111111111111", "positions_angstrom": [[9.31, 3.994, 12.041], [0.679, 1.252, 9.327], [7.84, 9.416, 5.657], [8.157, 5.403, 7.446], [1.144, 0.239, 5.904], [3.814, 4.537, 5.644], [6.306, 8.795, 10.507], [7.04, 0.828, 9.547], [5.002, 1.686, 6.179], [2.759, 5.348, 6.607], [5.724, 2.92, 5.434], [5.978, 1.222, 12.279], [4.677, 0.217, 9.969], [4.558, 0.56, 11.577], [7.15, 5.099, 11.322], [4.814, 7.057, 12.266], [7.448, 3.324, 8.955], [8.75, 5.305, 11.27], [1.737, 1.59, 8.026], [3.459, 1.606, 11.923], [8.158, 5.497, 5.819], [0.932, 2.723, 5.706], [3.029, 6.828, 6.025], [9.234, 5.158, 9.73], [10.374, 7.858, 11.496], [9.995, 9.21, 8.709], [9.827, 8.43, 10.079], [10.417, 2.875, 11.642], [6.322, 9.556, 6.223], [4.019, 7.942, 6.641], [8.679, 4.283, 8.497], [5.018, 5.496, 10.06], [9.244, 6.706, 11.925], [1.177, 5.092, 6.506], [6.14, 9.698, 7.841], [0.122, 8.522, 5.661], [1.308, 7.184, 11.486], [4.744, 5.787, 8.503], [5.435, 4.437, 5.888], [9.903, 0.354, 8.759], [5.74, 4.378, 11.019], [5.652, 0.36, 5.563], [0.051, 3.935, 6.284], [7.344, 2.604, 13.892], [9.838, 3.474, 7.678], [5.459, 2.979, 10.216], [8.956, 8.503, 7.697], [1.191, 0.392, 10.698], [0.55, 0.234, 12.246], [6.303, 2.207, 9.06], [4.578, 7.365, 8.078], [5.369, 8.294, 5.809], [9.338, 4.465, 5.33], [5.62, 8.416, 12.029], [8.583, 6.984, 5.419], [2.973, 9.179, 6.55], [0.081, 2.603, 10.024], [1.333, 9.26, 6.508], [5.412, 1.902, 7.725], [1.288, 3.312, 12.276], [9.041, 8.372, 6.075], [4.502, 9.605, 12.29], [1.845, 1.586, 6.406], [6.846, 8.635, 13.113], [5.596, 4.886, 7.45], [5.835, 2.529, 13.31], [6.058, 10.006, 9.434], [3.397, 1.702, 5.996], [10.283, 9.278, 12.395], [3.217, 5.222, 8.19], [0.969, 8.95, 8.064], [6.674, 5.241, 5.189], [6.473, 7.834, 23.384], [1.182, 6.184, 19.696], [10.429, 6.095, 23.758], [9.217, 4.714, 17.822], [8.056, 9.643, 18.407], [3.658, 7.838, 18.186], [2.371, 9.591, 23.805], [5.176, 9.583, 23.754], [2.69, 4.336, 21.981], [10.47, 4.347, 21.794], [6.462, 10.315, 15.262], [6.578, 2.674, 19.767], [2.372, 6.086, 23.799], [7.945, 0.837, 21.993], [6.471, 0.834, 23.381], [7.617, 9.588, 23.811], [5.485, 4.222, 19.743], [10.476, 0.838, 21.798], [4.263, 0.983, 17.816], [10.422, 2.599, 23.748], [2.695, 0.836, 21.99], [4.13, 9.617, 20.045], [5.226, 7.828, 21.796], [7.948, 7.841, 22.0], [2.629, 7.869, 15.863], [4.099, 6.15, 20.179], [1.298, 9.205, 19.504], [5.219, 4.333, 21.788], [2.365, 2.59, 23.8], [6.695, 8.129, 17.709], [3.027, 2.604, 18.254], [9.257, 9.563, 20.158], [2.816, 5.931, 18.61], [10.478, 7.852, 21.805], [9.671, 0.348, 17.878], [7.942, 4.342, 21.988], [3.81, 6.085, 22.271], [7.613, 2.588, 23.799], [9.06, 6.091, 22.284], [1.222, 4.34, 23.378], [10.44, 7.806, 19.754], [5.225, 0.83, 21.793], [9.152, 6.093, 20.116], [5.175, 6.079, 23.75], [2.819, 9.878, 18.495], [4.127, 4.394, 18.145], [5.387, 7.914, 19.554], [1.373, 4.268, 16.024], [5.17, 2.586, 23.747], [1.881, 6.205, 16.802], [4.439, 7.56, 15.316], [1.228, 7.841, 23.388], [1.222, 0.84, 23.382], [3.964, 2.641, 20.099], [3.811, 9.587, 22.276], [7.618, 6.084, 23.809], [9.055, 2.591, 22.274], [7.588, 6.086, 15.99], [10.427, 9.599, 23.769], [3.806, 2.587, 22.27], [4.815, 2.174, 14.534], [6.8, 0.585, 17.956], [6.662, 9.451, 19.927], [7.988, 6.333, 17.925], [9.681, 2.612, 20.064], [6.468, 4.335, 23.376], [10.279, 4.426, 19.526], [9.064, 9.591, 22.288], [2.696, 7.839, 21.993], [5.783, 1.315, 16.335], [1.497, 4.044, 18.346], [9.291, 7.88, 18.067], [10.29, 3.176, 15.561], [6.7, 2.976, 16.624], [1.784, 1.155, 18.835], [2.08, 9.683, 16.605], [2.378, 2.553, 16.252], [1.781, 7.642, 14.216], [5.694, 0.881, 19.71], [5.248, 3.894, 12.534], [2.77, 6.417, 12.839], [2.659, 2.452, 13.654], [10.483, 0.752, 19.662], [6.432, 8.057, 15.289], [8.192, 3.908, 15.555], [9.234, 10.464, 14.978], [7.909, 0.195, 13.445], [1.361, 0.607, 13.61], [9.817, 1.393, 12.226], [0.324, 0.745, 15.923], [2.341, 4.669, 14.398], [6.468, 5.995, 19.234]]}, "structure_after_r2SCAN": {"cell_angstrom": [10.5, 10.5, 29.0], "elements": "O Si O O O O O O Si Si O O O Si O O O Si O O Si O O O Si Si O Si Si Si Si O O O O O O Si Si O Si O Si O O O O O Si Si O O O Si O O O Si O O Si O Si O O Si Si O O O O O Hf O O O Hf O O O O O O O O O Hf O Hf O O O O O O O Hf O O O O O Hf O Hf O O O Hf O Hf Hf Hf O O O Hf O Hf Hf O O O Hf Hf O Hf O Hf O O Hf O O O Hf O Hf Hf Hf O Hf O O O O O O O O Sc O Y Y Sc Y Y O Y O O Y O O", "tags": "11000011000111110101000110110001100010001001010111000100100101010110100021211122221122221212212211122111121222221212111121122122212211111212211111111111111111111111", "positions_angstrom": [[9.285, 3.992, 12.025], [0.675, 1.263, 9.298], [7.84, 9.416, 5.657], [8.157, 5.403, 7.446], [1.144, 0.239, 5.904], [3.814, 4.537, 5.644], [6.278, 8.8, 10.433], [7.022, 0.845, 9.558], [5.002, 1.686, 6.179], [2.759, 5.348, 6.607], [5.724, 2.92, 5.434], [5.952, 1.253, 12.198], [4.645, 0.24, 9.92], [4.529, 0.582, 11.523], [7.155, 5.124, 11.299], [4.87, 7.088, 12.199], [7.448, 3.324, 8.955], [8.757, 5.318, 11.249], [1.737, 1.59, 8.026], [3.45, 1.645, 11.874], [8.158, 5.497, 5.819], [0.932, 2.723, 5.706], [3.029, 6.828, 6.025], [9.25, 5.162, 9.722], [10.374, 7.865, 11.442], [9.995, 9.21, 8.709], [9.746, 8.454, 10.075], [10.405, 2.892, 11.587], [6.322, 9.556, 6.223], [4.019, 7.942, 6.641], [8.679, 4.283, 8.497], [5.006, 5.534, 10.058], [9.254, 6.713, 11.919], [1.177, 5.092, 6.506], [6.14, 9.698, 7.841], [0.122, 8.522, 5.661], [1.279, 7.155, 11.296], [4.744, 5.787, 8.503], [5.435, 4.437, 5.888], [9.903, 0.354, 8.759], [5.743, 4.415, 10.978], [5.652, 0.36, 5.563], [0.051, 3.935, 6.284], [7.316, 2.628, 13.794], [9.838, 3.474, 7.678], [5.444, 3.019, 10.182], [8.956, 8.503, 7.697], [1.218, 0.412, 10.65], [0.585, 0.249, 12.185], [6.294, 2.22, 9.05], [4.578, 7.365, 8.078], [5.369, 8.294, 5.809], [9.338, 4.465, 5.33], [5.633, 8.462, 11.951], [8.583, 6.984, 5.419], [2.973, 9.179, 6.55], [0.053, 2.611, 9.981], [1.333, 9.26, 6.508], [5.412, 1.902, 7.725], [1.273, 3.376, 12.179], [9.041, 8.372, 6.075], [4.493, 9.627, 12.233], [1.845, 1.586, 6.406], [6.892, 8.741, 12.973], [5.596, 4.886, 7.45], [5.809, 2.565, 13.201], [6.035, 10.035, 9.406], [3.397, 1.702, 5.996], [10.362, 9.279, 12.346], [3.217, 5.222, 8.19], [0.969, 8.95, 8.064], [6.674, 5.241, 5.189], [6.58, 8.122, 23.072], [1.308, 6.474, 19.397], [10.536, 6.383, 23.446], [9.457, 5.027, 17.48], [8.167, 9.891, 18.128], [3.756, 8.108, 17.898], [2.478, 9.879, 23.493], [5.283, 9.871, 23.442], [2.796, 4.624, 21.669], [10.577, 4.635, 21.482], [6.536, 10.466, 15.099], [6.68, 2.951, 19.496], [2.478, 6.373, 23.487], [8.052, 1.125, 21.681], [6.578, 1.122, 23.069], [7.724, 9.876, 23.499], [5.582, 4.491, 19.428], [10.583, 1.126, 21.485], [4.376, 1.238, 17.511], [10.528, 2.886, 23.436], [2.802, 1.124, 21.678], [4.243, 9.9, 19.739], [5.333, 8.116, 21.484], [8.055, 8.129, 21.688], [2.683, 8.103, 15.567], [4.208, 6.416, 19.869], [1.404, 9.501, 19.21], [5.326, 4.621, 21.476], [2.472, 2.878, 23.488], [6.807, 8.356, 17.47], [3.141, 2.862, 17.941], [9.366, 9.831, 19.859], [2.932, 6.2, 18.29], [10.585, 8.14, 21.493], [9.758, 0.622, 17.627], [8.049, 4.63, 21.676], [3.916, 6.373, 21.959], [7.719, 2.875, 23.487], [9.167, 6.379, 21.972], [1.328, 4.628, 23.066], [10.569, 8.091, 19.446], [5.332, 1.118, 21.481], [9.263, 6.372, 19.794], [5.281, 6.367, 23.438], [2.928, 10.143, 18.183], [4.233, 4.66, 17.825], [5.496, 8.176, 19.253], [1.315, 4.489, 15.826], [5.277, 2.874, 23.435], [1.931, 6.455, 16.515], [4.509, 7.752, 15.154], [1.334, 8.129, 23.076], [1.329, 1.128, 23.07], [4.068, 2.921, 19.795], [3.918, 9.874, 21.964], [7.724, 6.372, 23.497], [9.162, 2.879, 21.962], [7.668, 6.284, 15.769], [10.534, 9.887, 23.456], [3.913, 2.875, 21.958], [4.791, 2.264, 14.433], [6.934, 0.86, 17.732], [6.773, 9.704, 19.652], [8.133, 6.579, 17.68], [9.813, 2.905, 19.758], [6.574, 4.623, 23.064], [10.425, 4.713, 19.238], [9.171, 9.879, 21.976], [2.803, 8.127, 21.681], [5.937, 1.544, 16.111], [1.627, 4.307, 18.089], [9.419, 8.146, 17.762], [10.291, 3.34, 15.295], [6.784, 3.259, 16.441], [1.917, 1.427, 18.565], [2.133, 9.914, 16.331], [2.352, 2.777, 16.009], [1.903, 7.808, 13.903], [5.8, 1.15, 19.437], [5.224, 3.946, 12.481], [2.795, 6.443, 12.602], [2.657, 2.583, 13.566], [10.609, 1.029, 19.368], [6.504, 8.203, 15.118], [8.23, 4.133, 15.28], [9.272, 10.504, 14.833], [7.943, 0.282, 13.302], [1.385, 0.694, 13.528], [9.833, 1.398, 12.161], [0.357, 0.922, 15.685], [2.311, 4.827, 14.208], [6.596, 6.24, 18.961]]}, "run_times": ["melt and quench of 2 cells with the learned potential PET-MAD, 64 runs (164 atoms): 2,374 to 6,176 s each on 4 vCPUs (AMD EPYC, Intel Xeon).", "r²SCAN relaxation, 128 runs (164 atoms): 116 to 1,543 s each on 16 vCPUs (AMD EPYC, Intel Xeon).", "HSE06 single point, 4 runs (164 atoms): 417 to 856 s each on 16 vCPUs (AMD EPYC, Intel Xeon)."]}